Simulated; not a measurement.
{"formula": "RbNaUBr6", "space_group": "P-31c", "property": "Bader charges", "method": {"name": "r²SCAN+U (U = 1 eV on uranium), with Bader's analysis of the density", "program": "our DFT code", "known_error": "In our tests on over 100 crystals, our DFT code's and VASP's mean charges of an element differed by 0.01 e in the median, and by about 0.3 e at most, in perchlorates, where our DFT code's match a calculation with all the electrons."}, "notes": ["A Bader charge is not an oxidation state: in a salt it's usually smaller, and in an alloy it also counts how the atoms share the space.", "Our own script averages the atoms' charges, and gives any maximum of the density on a bond between two like atoms of a non-metal or metalloid to those atoms.", "The values leave out spin–orbit coupling.", "The remaining notes are on the crystal's structure and ground state.", "The ground state's moments on uranium are the spins alone, without the orbital moments that spin–orbit coupling brings. The real moments on uranium, and their order, may be quite different, or they may vanish.", "In our tests on UO₂, CeO₂ and CeF₃, the gap in r²SCAN+U was about 1 to 3 eV too narrow (against the measured gaps in Chen and Kaltsoyannis, J. Phys. Chem. C 126, 11426, 2022; Lukens et al., Chemical Science, 2023; and Itoh et al., Journal of Luminescence, 2009).", "With spin–orbit coupling a gap in r²SCAN+U is usually too narrow, so it needn't be nearer the real one than the gap without.", "r²SCAN+U can choose the wrong magnetic order, or give one to a crystal that really has none."], "caution": "The crystal's structure or ground state is in some doubt; see the notes after the results.", "values": {"mean_charges_e": {"Rb": 0.88, "Na": 0.88, "U": 2.28, "Br": -0.67}, "mean_basin_volumes_Å3": {"Rb": 30.6, "Na": 9.8, "U": 20.3, "Br": 44.6}}, "structure": {"cell": {"a": 7.469, "c": 14.876}, "sites": [["Rb", "2b", 0, 0, 0], ["Na", "2c", "1/3", "2/3", 0.25], ["U", "2d", "2/3", "1/3", 0.25], ["Br", "12i", 0.0175, 0.3767, 0.6399]], "relaxed_in": "r²SCAN+U (U = 1 eV on uranium)", "starting_structure": "a calculated one from the Alexandria database"}, "ground_state": {"method": "r²SCAN+U", "program": "our DFT code", "energy_above_hull_meV_per_atom": 11, "magnetic_order": "ferromagnetic", "kind_of_order_is_decided_in_this_method": false}, "notes_on_the_results": {"notes": ["The basins leave out 9% of the cell, where the density is under 0.001 electrons per bohr³.", "The remaining notes are on the crystal's structure and ground state.", "The magnetic order is undecided, since the lowest states are too close to rank with confidence. The spins lie 7.5 Å or more apart and hardly couple, so they would be paramagnetic at all but the lowest temperatures."]}, "run_times": {"this_property": ["Our DFT code, r²SCAN+U single point with Bader charges (18 atoms, 75 k-points, spin-polarised): 50 s on 16 vCPUs (Intel Xeon)."]}}